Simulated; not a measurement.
{"formula": "Cs2Sc2TiSe6", "space_group": "C2/m", "property": "effective masses", "method": {"name": "r²SCAN+rVV10 without spin–orbit coupling or phonons, as the bare bands' conductivity masses, averaged over each edge's carriers at 300 K", "program": "The DFT code and BoltzTraP2 26.3.1", "known_error": "In our tests against HSE06 with spin–orbit coupling, r²SCAN's mean masses were 8% off for the electrons of 12 semiconductors and 13% off for the holes of nine, which were mostly too light."}, "notes": ["A carrier's mass is the harmonic mean over directions.", "The distance to the next band is the least at one k-point, among the states within 0.1 eV of the edge.", "Coordinates of k are in the reciprocal axes of the conventional cell."], "caution": "The crystal's structure or ground state is in some doubt; see the notes after the results.", "structure": {"cell": {"a": 6.664, "b": 11.524, "c": 8.741, "beta": 105.43}, "sites": [["Cs", "4g", 0, 0.1691, 0], ["Sc", "4h", 0, 0.3324, 0.5], ["Ti", "2c", 0, 0, 0.5], ["Se", "4i", 0.2613, 0, 0.3255], ["Se", "8j", 0.2228, 0.1585, 0.676]], "relaxed_in": "r²SCAN+rVV10", "starting_structure": "a calculated one from the Alexandria database"}, "values": {"electron_mass_mₑ": 1.5, "electron_masses_by_direction_mₑ": {"along b": 0.95, "at 4° from a": 1.3, "at 4° from the normal to the ab plane": 5.5}, "electron_density_of_states_mass_mₑ": 2.7, "effective_density_of_conduction_states_at_300_K_per_cm3": 1.1e+20, "conduction_bottom_at": "zone-boundary point k = (0, 1, 0)", "distance_to_the_next_conduction_band_eV": 0.1, "hole_mass_mₑ": 0.49, "hole_masses_by_direction_mₑ": {"along a": 0.33, "along b": 0.33, "normal to the ab plane": 26}, "hole_density_of_states_mass_mₑ": 1.5, "effective_density_of_valence_states_at_300_K_per_cm3": 4.4e+19, "valence_top_at": "Γ", "distance_to_the_next_valence_band_eV": 0.0}, "ground_state": {"method": "r²SCAN+rVV10", "program": "dft", "energy_above_hull_meV_per_atom": 24, "magnetic_order": "none"}, "notes_on_the_results": {"notes": ["The remaining notes are on the crystal's structure and ground state.", "At its size, the gap in r²SCAN+rVV10 is typically 20 to 40% too narrow, by our tests, and can be under half the real one."]}, "run_times": {"this_property": ["r²SCAN+rVV10 single point with band energies, 6 runs (11 atoms, 81 k-points): from 13 s (bands at 53 k-points) to 25 s (bands at 294 k-points) on 16 vCPUs, summing to 2.0 min.", "BoltzTraP2, band interpolation and Boltzmann transport (11 atoms, 5 bands, 818 irreducible k-points): 35 s on 4 vCPUs (AMD EPYC).", "Together these used 34 vCPU-minutes."]}}